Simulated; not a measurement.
{"case": "K as an interstitial at the interface of SiO₂ on Si(001), rough model", "method": "The results below are calculated by density functional theory, and not measured. Each follows the name of its functional. The learned potential PET-MAD relaxed 220 starting structures. From its lowest, the roomiest holes and displacements of the best, r²SCAN in our DFT code (PAW, 500 eV, Gaussian smearing of 0.1 eV) relaxed 34 to 0.02 eV/Å on a shifted 3×3 k-mesh, and gave the listed sites' values on 6×6. The slab has a dipole correction. Its two ends are held, at the distance that PET-MAD's relaxation or else the clean cell gave, unless r²SCAN's stress across it was over 0.3 GPa and so reset that. HSE06, also in our DFT code, ran on the whole cell at r²SCAN's structures. Its value is its difference from r²SCAN on 3×3, added to r²SCAN's. Taking that on 2×2 instead moves the energies and shifts that are given by up to 0.02 eV. For the lower density, only each region's lowest site, and any undistorted rival of a distorted one, were relaxed again by r²SCAN in a wider cell, with spin where they had it and values on 2×2. The meshes leave a change of under about 0.03 eV between the densities unresolved. A site has spin only where a moment is given. Nothing has spin–orbit coupling.", "check_against_measurements": "This method failed its check against measurements: at Si/SiO₂, r²SCAN missed six segregation energies from silicon's interior by 0.46 eV (root mean square), binding all five donors and acceptors 0.4 to 0.5 eV too weakly, and HSE06 did no better. Four energies that involve the oxide's interior put the dopant 2.5 to 4.6 eV too high there, and five potential steps missed measured changes in the band offset, mostly at unknown densities of dopant, by 1.06 eV, against 0.64 eV for guessing no change. No measurement tested the offsets themselves, which site is lowest, or any interface but SiO₂ on Si and on SiC.", "numerical_checks": "In 13 cases at insulators, r²SCAN single points in VASP came within 0.06 eV of our DFT code's for one segregation energy each and any shift, and a finer k-mesh moved those by up to 0.03 eV. A longer search found one lower site for that energy, of N by 0.18 eV, and a form of Se in Si that only a dense sheet can take.", "limits": "This is one ordered interface at 0 K, with one dopant atom in each cell. It has no steps, dislocations, vacancies, clusters or second phases, which can dominate a real sample, and nothing tests whether so much of the dopant would dissolve.", "interface": "Calculated figures here are r²SCAN's, unless another method is named. The slab has 30 Å of Si(001), at r²SCAN's lattice constant (a = 5.444 Å), under 14 Å of SiO₂. The oxide is one small network of SiO₄ tetrahedra, of about 2.2 g/cm³ on average, which stands in for the glass but repeats with the cell. The middle of its widest cage is about 3.2 Å from the nearest atom. No bond dangles, and hydrogen closes both outer faces. The cell has five Si atoms that bond both to O and to the semiconductor, with which they are counted. They lie over 3.6 Å of height, and of them one has one O neighbour, one has two O neighbours and three have three O neighbours. Three O atoms each bridge two of them. It is from 256 networks that were annealed by switching bonds under a model of springs. Of the denser ones with this bonding, the learned potential PET-MAD picked and annealed four of low energy, and r²SCAN's energies chose among those. It is metastable, as PET-MAD puts a network with another bonding at least 1 eV a cell lower. A real interface has many local structures, and this is only one. It was relaxed in r²SCAN with its top free, and its outer atoms at both ends are held from then on. Two dozen coolings of 3 ps with PET-MAD, which began at 700 to 1900 K, all returned to it.", "definitions": "The segregation energy is that of the cell with K on the lowest site found at the interface, less that with it on the lowest found in one side's interior, both as an interstitial. It is negative where the dopant prefers the interface, which reaches from about 3.1 Å under the boundary to 3.4 Å over it. The boundary is the height at which Si, below, meets SiO₂. The energies in sites count from that lowest site at the interface. Every cell is neutral and has one dopant, so in an interior too the dopants form a sheet. Its carriers can pass to the other side, 1 to 2 nm away, so that reference isn't a bulk crystal's at a set Fermi level. The shift, or potential step, is the rise that the dopant gives to the bands of SiO₂ against those of Si, from the electrostatic potential at each side's deep atoms. K was also tried in place of O or Si, with DFT only where the potential put that near the lowest. Sites that replace different atoms are compared at the chemical potentials that the crystals Si and SiO₂ set, which is the oxygen-poor limit, with silica or germania in the quartz form.", "warnings": ["Some of these results are doubtful; see the notes after them."], "dopant_density_in_1e14_per_cm2": 1.69, "segregation_energy_eV": {"from the interior of Si": {"r2SCAN": -4.77, "HSE06": -4.59}, "from the interior of SiO₂": {"r2SCAN": null, "HSE06": null}}, "potential_step_eV": {"r2SCAN": -2.82, "HSE06": -3.02}, "lowest_site_at_the_interface": {"relaxed_in": "r2SCAN", "place": "the interface", "sort": "as an interstitial", "height_over_the_boundary_A": 2.5, "neighbours": "6 O at 2.51 to 2.89 Å"}, "partition_energy_eV": {"inside SiO₂ less inside Si": {"r2SCAN": null, "HSE06": null}}, "at_a_lower_density_in_r2SCAN": {"dopant_density_in_1e14_per_cm2": 0.42, "segregation_energy_eV": {"from the interior of Si": -5.44, "from the interior of SiO₂": null}, "potential_step_eV": -1.16, "neighbours_at_the_interface": "6 O at 2.54 to 3.02 Å"}, "sites": [{"relaxed_in": "r2SCAN", "place": "the interior of Si", "sort": "as an interstitial", "height_over_the_boundary_A": -14.7, "neighbours": "10 Si at 2.58 to 2.87 Å", "counts_as_the_interface": false, "energy_eV": {"r2SCAN": 4.79}}, {"relaxed_in": "r2SCAN", "place": "the interior of Si", "sort": "as an interstitial", "height_over_the_boundary_A": -13.3, "neighbours": "10 Si at 2.59 to 2.88 Å", "counts_as_the_interface": false, "energy_eV": {"r2SCAN": 4.77, "HSE06": 4.59}}, {"relaxed_in": "r2SCAN", "place": "the interface", "sort": "as an interstitial", "height_over_the_boundary_A": -0.4, "neighbours": "6 O at 2.40 to 3.28 Å and 6 Si at 3.00 to 3.43 Å", "counts_as_the_interface": true, "energy_eV": {"r2SCAN": 0.1, "HSE06": 0.12}, "potential_step_eV": {"r2SCAN": -1.62, "HSE06": -1.63}}, {"relaxed_in": "r2SCAN", "place": "the interface", "sort": "as an interstitial", "height_over_the_boundary_A": 1.6, "neighbours": "7 O at 2.50 to 3.05 Å", "counts_as_the_interface": true, "energy_eV": {"r2SCAN": 0.19}, "potential_step_eV": {"r2SCAN": -2.48}}, {"relaxed_in": "r2SCAN", "place": "the interface", "sort": "as an interstitial", "height_over_the_boundary_A": 2.5, "neighbours": "6 O at 2.51 to 2.89 Å", "counts_as_the_interface": true, "energy_eV": {"r2SCAN": 0.0, "HSE06": 0.0}, "potential_step_eV": {"r2SCAN": -2.82, "HSE06": -3.02}}, {"relaxed_in": "r2SCAN", "place": "the interface", "sort": "as an interstitial", "height_over_the_boundary_A": 3.1, "neighbours": "7 O at 2.47 to 2.95 Å", "counts_as_the_interface": true, "energy_eV": {"r2SCAN": 0.64}, "potential_step_eV": {"r2SCAN": null}}, {"relaxed_in": "r2SCAN", "place": "the interior of SiO₂", "sort": "as an interstitial", "height_over_the_boundary_A": 6.4, "neighbours": "6 O at 2.81 to 3.37 Å", "counts_as_the_interface": false, "energy_eV": {"r2SCAN": 0.06}, "raises_the_upper_ends_levels_against_the_lowers_by_eV": {"r2SCAN": -2.77}}], "change_in_an_electrons_potential_energy": {"about": "In r²SCAN, with the dopant on that lowest site: the median over the other atoms in slices of 4 Å, against the deep atoms of Si.", "height_over_the_boundary_A": [-29, -26, -21, -17, -14, -11, -6, -2, 2, 6, 10, 13], "eV": [0.01, 0.01, 0.0, -0.01, -0.04, -0.1, -0.23, -0.61, -2.2, -2.87, -2.81, -2.79]}, "why_null": ["For r²SCAN's segregation energy from SiO₂, HSE06's segregation energy from SiO₂, r²SCAN's partition energy, HSE06's partition energy and the lower density's energy from SiO₂: inside SiO₂ the dopant trades charge with Si, so that its energy there is largely that of charging the slab, and depends on its depth.", "For a shift in sites: the doped cell has a partly filled band or bent bands, so that the shift depends on where it's read."], "structures": {"about": "Cartesian positions in Å, both relaxed in r²SCAN. The doped one has the lowest site at the interface, and began from PET-MAD's relaxed structure. Atoms count from 1.", "cell": [[7.6995, 0.0, 0.0], [0.0, 7.6995, 0.0], [0.0, 0.0, 58.3176]], "boundary_z": 37.05, "held_atoms": [81, 82, 83, 84, 85, 86, 87, 88, 89, 90, 91, 92, 93, 94, 95, 96, 109, 110, 112, 116, 117, 118, 119, 129, 134, 142, 144, 146, 157], "clean": ["Si 6.149 6.860 42.701", "Si 4.092 1.132 38.135", "Si 6.162 5.163 36.612", "Si 3.334 7.325 49.891", "Si 5.597 1.991 34.563", "Si 5.263 5.739 34.473", "Si 1.833 2.012 34.747", "Si 2.822 5.720 34.547", "Si 5.727 3.859 33.147", "Si 5.732 0.011 33.292", "Si 1.974 0.002 33.460", "Si 2.034 3.858 33.271", "Si 3.842 3.799 31.778", "Si 3.814 0.033 31.926", "Si 0.045 7.668 32.045", "Si 0.057 3.883 31.957", "Si 3.849 1.878 30.475", "Si 3.818 5.799 30.550", "Si 0.047 1.904 30.647", "Si 0.009 5.797 30.594", "Si 5.833 1.898 29.226", "Si 5.777 5.790 29.229", "Si 1.901 1.903 29.181", "Si 1.905 5.791 29.191", "Si 5.793 3.845 27.881", "Si 5.802 7.693 27.841", "Si 1.910 7.694 27.813", "Si 1.913 3.849 27.850", "Si 3.860 3.843 26.513", "Si 3.862 7.701 26.491", "Si 7.698 7.688 26.452", "Si 7.695 3.851 26.484", "Si 3.856 1.927 25.133", "Si 3.861 5.767 25.140", "Si 7.697 1.928 25.117", "Si 0.000 5.762 25.106", "Si 5.773 1.926 23.759", "Si 5.772 5.767 23.757", "Si 1.931 1.926 23.768", "Si 1.938 5.767 23.767", "Si 5.773 3.846 22.394", "Si 5.774 7.697 22.403", "Si 1.931 7.697 22.409", "Si 1.933 3.846 22.400", "Si 3.851 3.846 21.033", "Si 3.851 7.698 21.040", "Si 0.004 7.697 21.047", "Si 0.004 3.848 21.042", "Si 3.851 1.921 19.675", "Si 3.851 5.774 19.677", "Si 0.004 1.921 19.682", "Si 0.003 5.774 19.682", "Si 5.779 1.922 18.319", "Si 5.778 5.774 18.319", "Si 1.925 1.922 18.317", "Si 1.926 5.774 18.317", "Si 5.777 3.848 16.959", "Si 5.777 7.698 16.956", "Si 1.925 7.698 16.955", "Si 1.926 3.848 16.957", "Si 3.852 3.848 15.597", "Si 3.852 7.698 15.596", "Si 0.001 7.698 15.594", "Si 0.001 3.849 15.596", "Si 3.851 1.924 14.235", "Si 3.851 5.773 14.235", "Si 0.001 1.924 14.234", "Si 0.001 5.773 14.234", "Si 5.775 1.924 12.873", "Si 5.775 5.774 12.873", "Si 1.926 1.924 12.874", "Si 1.926 5.774 12.874", "Si 5.775 3.849 11.513", "Si 5.775 7.699 11.513", "Si 1.926 7.699 11.514", "Si 1.926 3.849 11.513", "Si 3.850 3.850 10.153", "Si 3.850 7.699 10.154", "Si 0.001 7.699 10.154", "Si 0.001 3.850 10.154", "Si 3.850 1.925 8.796", "Si 3.850 5.775 8.796", "Si 0.000 1.925 8.796", "Si 0.000 5.775 8.796", "Si 5.775 1.925 7.435", "Si 5.775 5.775 7.435", "Si 1.925 1.925 7.435", "Si 1.925 5.775 7.435", "H 5.775 0.771 6.500", "H 5.775 3.079 6.500", "H 5.775 6.929 6.500", "H 5.775 4.621 6.500", "H 1.925 3.079 6.500", "H 1.925 0.771 6.500", "H 1.925 4.621 6.500", "H 1.925 6.929 6.500", "Si 3.766 2.216 36.058", "Si 3.340 4.302 37.061", "Si 6.926 4.213 41.333", "Si 2.335 1.243 44.750", "Si 1.816 4.407 39.755", "Si 4.218 2.984 40.707", "Si 0.053 5.374 47.595", "Si 1.812 7.519 39.680", "Si 6.989 0.030 38.036", "Si 2.625 6.839 46.898", "Si 3.586 0.515 42.098", "Si 5.014 2.665 45.498", "Si 6.096 1.092 50.605", "Si 7.392 6.054 50.669", "Si 7.270 1.867 43.464", "Si 4.729 4.573 50.382", "Si 6.166 2.924 48.227", "Si 7.448 2.336 35.909", "Si 5.402 5.816 45.627", "H 2.227 0.059 50.742", "H 6.005 2.037 51.720", "H 0.841 5.575 51.435", "H 4.128 3.578 51.271", "O 7.110 0.464 42.672", "O 7.122 6.288 37.299", "O 4.747 7.099 41.891", "O 7.127 3.837 36.520", "O 4.017 6.370 46.234", "O 2.539 5.413 36.153", "O 2.925 7.490 48.341", "O 0.271 4.074 40.093", "O 3.469 2.308 45.194", "O 4.629 0.529 50.229", "O 2.953 0.335 43.561", "O 5.772 6.526 44.234", "O 4.810 4.898 37.526", "O 4.326 2.253 39.278", "O 7.079 7.593 51.063", "O 5.421 4.039 40.789", "O 7.002 5.681 42.003", "O 5.220 4.247 45.345", "O 2.773 3.683 40.831", "O 2.720 0.317 38.433", "O 5.402 0.180 38.307", "O 1.549 5.625 47.022", "O 6.104 5.133 51.039", "O 5.092 3.919 48.937", "O 7.682 6.012 49.077", "O 2.368 0.521 41.026", "O 3.662 5.763 50.172", "O 6.621 6.068 46.665", "O 4.331 1.952 41.946", "O 5.408 2.199 47.000", "O 0.238 0.073 39.360", "O 1.955 0.280 45.980", "O 6.022 1.935 44.482", "O 7.434 3.784 47.684", "O 2.292 3.975 38.267", "O 0.981 1.962 44.255", "O 2.066 5.969 39.906", "O 6.701 1.834 49.291", "O 7.509 1.254 37.124", "O 7.266 3.097 42.432"], "doped": ["Si 6.109 6.883 42.712", "Si 4.097 1.271 37.903", "Si 6.162 5.216 36.349", "Si 3.334 7.325 49.892", "Si 5.601 2.023 34.369", "Si 5.250 5.807 34.251", "Si 1.815 2.090 34.456", "Si 2.826 5.811 34.341", "Si 5.746 3.903 32.957", "Si 5.774 0.070 33.079", "Si 2.012 0.051 33.225", "Si 2.057 3.964 33.059", "Si 3.867 3.855 31.573", "Si 3.853 0.066 31.712", "Si 0.078 7.709 31.819", "Si 0.074 3.924 31.752", "Si 3.884 1.924 30.275", "Si 3.865 5.842 30.329", "Si 0.077 1.950 30.432", "Si 0.041 5.831 30.376", "Si 5.863 1.938 29.013", "Si 5.817 5.822 29.003", "Si 1.937 1.936 28.974", "Si 1.942 5.816 28.978", "Si 5.830 3.876 27.659", "Si 5.835 7.731 27.628", "Si 1.947 7.724 27.606", "Si 1.951 3.877 27.635", "Si 3.895 3.868 26.295", "Si 3.894 7.727 26.279", "Si 7.734 7.718 26.243", "Si 7.733 3.875 26.268", "Si 3.889 1.951 24.916", "Si 3.892 5.792 24.924", "Si 7.732 1.952 24.901", "Si 0.033 5.789 24.895", "Si 5.806 1.945 23.544", "Si 5.804 5.788 23.544", "Si 1.964 1.946 23.550", "Si 1.968 5.790 23.553", "Si 5.802 3.866 22.180", "Si 5.803 7.716 22.186", "Si 1.960 7.716 22.192", "Si 1.961 3.868 22.186", "Si 3.879 3.863 20.819", "Si 3.879 7.714 20.823", "Si 0.032 7.713 20.830", "Si 0.031 3.865 20.826", "Si 3.875 1.937 19.460", "Si 3.875 5.789 19.461", "Si 0.027 1.937 19.466", "Si 0.027 5.789 19.465", "Si 5.801 1.935 18.102", "Si 5.800 5.786 18.102", "Si 1.948 1.935 18.100", "Si 1.948 5.786 18.100", "Si 5.795 3.860 16.741", "Si 5.795 7.710 16.740", "Si 1.944 7.709 16.738", "Si 1.944 3.860 16.740", "Si 3.869 3.857 15.379", "Si 3.869 7.707 15.378", "Si 0.018 7.707 15.377", "Si 0.018 3.857 15.378", "Si 3.864 1.932 14.017", "Si 3.864 5.781 14.017", "Si 0.014 1.932 14.016", "Si 0.014 5.781 14.016", "Si 5.787 1.930 12.655", "Si 5.787 5.779 12.655", "Si 1.937 1.930 12.655", "Si 1.937 5.779 12.655", "Si 5.782 3.854 11.294", "Si 5.782 7.703 11.295", "Si 1.933 7.703 11.295", "Si 1.933 3.854 11.294", "Si 3.856 3.851 9.934", "Si 3.856 7.700 9.934", "Si 0.006 7.700 9.935", "Si 0.006 3.851 9.934", "Si 3.850 1.925 8.576", "Si 3.850 5.775 8.576", "Si 0.000 1.925 8.576", "Si 0.000 5.775 8.576", "Si 5.775 1.925 7.215", "Si 5.775 5.775 7.215", "Si 1.925 1.925 7.215", "Si 1.925 5.775 7.215", "H 5.775 0.771 6.281", "H 5.775 3.079 6.281", "H 5.775 6.929 6.281", "H 5.775 4.621 6.281", "H 1.925 3.079 6.281", "H 1.925 0.771 6.281", "H 1.925 4.621 6.281", "H 1.925 6.929 6.281", "Si 3.705 2.299 35.827", "Si 3.287 4.363 36.829", "Si 6.981 4.194 41.332", "Si 2.286 1.258 44.769", "Si 1.853 4.498 39.680", "Si 4.225 2.976 40.615", "Si 0.058 5.366 47.598", "Si 1.824 7.609 39.553", "Si 7.075 0.158 37.754", "Si 2.625 6.829 46.906", "Si 3.511 0.592 42.062", "Si 4.972 2.664 45.510", "Si 6.096 1.092 50.605", "Si 7.392 6.054 50.669", "Si 7.230 1.878 43.493", "Si 4.729 4.573 50.382", "Si 6.161 2.920 48.226", "Si 7.484 2.433 35.638", "Si 5.400 5.809 45.637", "H 2.227 0.059 50.742", "H 6.005 2.037 51.720", "H 0.841 5.575 51.435", "H 4.128 3.578 51.271", "O 7.078 0.481 42.678", "O 7.055 6.336 37.204", "O 4.688 7.153 41.921", "O 7.132 3.892 36.379", "O 4.024 6.373 46.250", "O 2.501 5.504 35.977", "O 2.918 7.493 48.344", "O 0.349 4.081 40.125", "O 3.420 2.318 45.228", "O 4.629 0.529 50.229", "O 2.865 0.410 43.518", "O 5.757 6.515 44.236", "O 4.793 4.938 37.301", "O 4.239 2.283 39.190", "O 7.079 7.593 51.063", "O 5.518 3.938 40.710", "O 6.901 5.704 41.935", "O 5.200 4.243 45.358", "O 2.883 3.852 40.760", "O 2.897 0.239 38.391", "O 5.508 0.442 38.097", "O 1.558 5.607 47.034", "O 6.104 5.133 51.039", "O 5.089 3.918 48.937", "O 7.682 6.012 49.077", "O 2.344 0.619 40.938", "O 3.662 5.763 50.172", "O 6.633 6.061 46.658", "O 4.302 1.996 41.901", "O 5.398 2.194 47.003", "O 0.286 0.185 39.144", "O 1.946 0.250 45.972", "O 5.944 1.927 44.464", "O 7.431 3.778 47.684", "O 2.340 4.164 38.196", "O 0.905 1.965 44.340", "O 2.012 6.068 39.942", "O 6.701 1.834 49.291", "O 7.681 1.320 36.862", "O 7.286 3.135 42.492", "K 4.843 6.122 39.510"]}, "notes_on_the_results": {"warnings": ["In r²SCAN a site at the interface is only 0.10 eV over the interface's lowest and gives a shift of −1.62 eV, so the shift hangs on which is taken.", "The bands still bend where they're read, so that r²SCAN's shift changes by 0.08 eV across those layers.", "The doped cell has a partly filled band. So its step includes the band bending in Si by any carriers that balance the dopant's charge, and isn't a change in the band offset.", "In r²SCAN the segregation energy from Si changes by −0.67 eV at the lower density, so the main value isn't a lone dopant's."]}, "run_times": ["r²SCAN relaxation in our DFT code, 43 runs (159 to 160 atoms): 99 to 1,265 s each on 16 vCPUs (AMD EPYC, Intel Xeon).", "search of the dopant's sites with the learned potential PET-MAD (159 atoms): 879 s on 16 vCPUs (AMD EPYC).", "r²SCAN single point in our DFT code, 19 runs (2 to 160 atoms): 4 to 314 s each on 16 vCPUs (AMD EPYC).", "HSE06 single point in our DFT code, 5 runs (159 to 160 atoms): 96 to 313 s each on 16 vCPUs (AMD EPYC).", "HSE06 single point in our DFT code, 3 runs (160 atoms): 147 to 168 s each on 32 vCPUs (AMD EPYC).", "r²SCAN relaxation in our DFT code, 3 runs (636 to 637 atoms): 305 to 1,000 s each on 60 vCPUs (Intel Xeon).", "r²SCAN single point in our DFT code, 3 runs (636 to 637 atoms): 110 to 399 s each on 32 vCPUs (AMD EPYC).", "r²SCAN band edges of a bulk crystal in our DFT code, 2 runs (2 atoms): 4 to 5 s each on 16 vCPUs (AMD EPYC).", "HSE06 band edges of a bulk crystal in our DFT code (2 atoms): 6 s on 16 vCPUs (AMD EPYC)."]}